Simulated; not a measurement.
{"reaction": "[Ga(OMe)]2 → 2 Ga(OMe)", "what": "Splitting the dimer of methoxogallium, in the gas", "ligands": {"OMe": "methoxo"}, "about": "Each species is calculated as one uncharged molecule in vacuum, in its lowest form found, whatever its form in a real solid, liquid or vapour. Molecules are chosen to fill series, and some have never been made.", "series": ["Splitting the dimer of M(OMe), in the gas", "Splitting the dimer of GaZ, in the gas"], "method": {"program": "The DFT code, in Gaussian basis sets, with all electrons and scalar relativity (X2C).", "structures": "Shapes, conformers and spins were searched with the learned potential OrbMol-v2. The lowest few of each spin were then relaxed in PBE0-D3(BJ), which also gave the harmonic vibrations. That used x2c-TZVPPall on C and H, and the energies' basis on other atoms.", "energies": "Single points on those structures, each with a search for lower electronic states, in x2c-TZVPPall (quadruple zeta from K on) with added diffuse functions, and with no counterpoise correction. Open shells are unrestricted, and so is a singlet where that lowers it. Each species has the spin that is lowest in ωB97M-V, which is the main method. ωB97M(2) is a double hybrid.", "CCSD(T)": "On restricted Hartree–Fock orbitals, in x2c-TZVPPall, plus MP2's change on going to x2c-QZVPPall with added diffuse functions. Hf to Hg instead have cc-pwCVTZ-PP and cc-pwCVQZ-PP, with core potentials. The valence is correlated, with any shells just under it, and the rest is frozen. It isn't extrapolated to a complete basis.", "thermal_terms": "An ideal gas at 1 bar, of rigid rotors with PBE0-D3(BJ)'s unscaled harmonic vibrations. The entropy of modes under about 100 cm⁻¹ is damped by Grimme's formula. Only one conformer counts, so entropies and free energies of floppy molecules are rough. All the methods share these terms, and the spin–orbit shift.", "charges_and_bond_orders": "Intrinsic charges and spin populations come from the DFT code's own form of intrinsic atomic orbitals, and bond orders are Wiberg–Mayer indices in similar orbitals.", "spin_orbit_coupling": "Only degenerate radicals' first-order lowering is counted, from their PBE0 orbitals, or for a free atom from the DFT code's built-in PBE atom."}, "check_against_measurements": "This reaction counts as unchecked, as the check had too few cases like it. On 20 measured enthalpies of splitting dimers (halides of Li, Na, K, Al, Ga, In, Sn and Fe, and Al2Me6), ωB97M-V is off by a mean of 5 kJ/mol (3.1%), and passes the marks that were set beforehand.", "check_of_the_search": "Of 139 random reactions that were searched again, with 2.5 times the effort and other random starts, 0 of 263 species and 2 of 32 saddles came out over 4 kJ/mol lower. The largest fall in a barrier was 41 kJ/mol (13%). The reaction enthalpies moved by a mean of 0.1 kJ/mol (0.04%). That leaves out 1 whose repeat hadn't ended.", "products_less_reactants": {"enthalpy_at_298_K_kJ_per_mol": {"ωB97M-V": 122.4, "PBE0-D3(BJ)": 119.9, "r²SCAN-D4": 126.2, "ωB97M(2)": 123.7, "CCSD(T)": 126.7}, "agreement": "The 5 values agree on its sign. They span 7 kJ/mol, or 6% of ωB97M-V's.", "its_parts_kJ_per_mol": {"ωB97M-V electronic energy": 128.2, "spin–orbit shift": 0.0, "PBE0-D3(BJ) zero-point energy": -6.5, "heating to 298 K": 0.7}, "PBE0-D3(BJ)_entropy_at_298_K_J_per_mol_K": 180, "ωB97M-V_Gibbs_energy_at_1_bar_kJ_per_mol": {"298 K": 69, "500 K": 33, "700 K": -1}, "D3(BJ)_dispersion's_part_of_PBE0's_value_kJ_per_mol": 9.8}, "ceilings_on_the_rate": {"method": "A rough ceiling, as no path was searched: the equilibrium constant, times the rate at which the two products would rejoin if every collision of hard spheres 5 Å across did so, and at most kT/h. A barrier to rejoining, a change of spin or the need to line up makes the real rate lower, perhaps by powers of ten. It's the forward rate alone, in the high-pressure limit, so a small molecule at a reactor's pressure can be far slower, and a surface far faster. The rates aren't checked against measurements, and an error of 10 kJ/mol changes one 8-fold at 300 °C. The methods share their entropies, whose error can be tenfold too, and isn't in the spread.", "200 °C": {"log10_of_the_rate_per_s": {"ωB97M-V": 5.3, "PBE0-D3(BJ)": 5.5, "r²SCAN-D4": 4.8, "ωB97M(2)": 5.1, "CCSD(T)": 4.8}, "spread_across_methods_in_powers_of_ten": 0.8, "in_ωB97M-V": {"set_by": "the products' parting", "ΔH_kJ_per_mol": 120, "log10_of_the_prefactor_of_exp(−ΔH/RT)_per_s": 18.5}}, "300 °C": {"log10_of_the_rate_per_s": {"ωB97M-V": 7.5, "PBE0-D3(BJ)": 7.8, "r²SCAN-D4": 7.2, "ωB97M(2)": 7.4, "CCSD(T)": 7.1}, "spread_across_methods_in_powers_of_ten": 0.6, "in_ωB97M-V": {"set_by": "the products' parting", "ΔH_kJ_per_mol": 118, "log10_of_the_prefactor_of_exp(−ΔH/RT)_per_s": 18.3}}, "400 °C": {"log10_of_the_rate_per_s": {"ωB97M-V": 9.1, "PBE0-D3(BJ)": 9.3, "r²SCAN-D4": 8.8, "ωB97M(2)": 9.0, "CCSD(T)": 8.8}, "spread_across_methods_in_powers_of_ten": 0.5, "in_ωB97M-V": {"set_by": "the products' parting", "ΔH_kJ_per_mol": 116, "log10_of_the_prefactor_of_exp(−ΔH/RT)_per_s": 18.1}}}, "species": [{"species": "[Ga(OMe)]2", "name": "methoxogallium dimer", "formula": "C2H6Ga2O2", "spin": "singlet", "starts_relaxed": {"by the learned potential": 64, "by DFT, until clearly higher": 1}, "in_PBE0-D3(BJ)": {"bonds_to_the_centre": [{"ligand": "OMe", "count": 2, "binds": "bridging", "distances_Å": {"Ga–O": [2.012, 2.016]}, "sum_of_those_bonds'_orders": 1.05, "ligand's_intrinsic_charge_e": -0.4}], "angles_degrees": {"O–Ga–O": [75]}, "distance_between_the_centres_Å": 3.2, "bond_order_between_the_centres": 0.12, "centre's_charge_e": {"intrinsic": 0.4, "Bader": 0.72}, "dipole_moment_D": 0.05, "highest_filled_level_eV": -5.82, "orbital_gap_eV": 4.99, "zero_point_energy_kJ_per_mol": 218.3, "entropy_at_298_K_J_per_mol_K": 414, "strongest_harmonic_infrared_bands_[cm⁻¹,km/mol]": [[291, 42], [462, 349], [1104, 488], [3006, 208], [3074, 118]], "atoms_Å": "Ga 0.000 0.000 0.000; C -2.390 0.635 1.816; O -1.010 0.737 1.576; H -2.902 1.576 1.592; H -2.833 -0.148 1.191; H -2.588 0.378 2.862; Ga 0.403 1.478 2.809; C 2.784 0.900 0.957; O 1.395 0.863 1.170; H 3.117 0.012 0.411; H 3.322 0.927 1.910; H 3.073 1.784 0.379"}}, {"species": "Ga(OMe)", "name": "methoxogallium", "formula": "CH3GaO", "spin": "singlet", "spins_tried": ["singlet", "triplet"], "starts_relaxed": {"by the learned potential": 30, "by DFT, until clearly higher": 6}, "in_PBE0-D3(BJ)": {"bonds_to_the_centre": [{"ligand": "OMe", "count": 1, "distances_Å": {"Ga–O": 1.787}, "bond_order": 1.01, "relaxed_force_constant_N_per_m": 275, "ligand's_intrinsic_charge_e": -0.44}], "centre's_charge_e": {"intrinsic": 0.44, "Bader": 0.69}, "dipole_moment_D": 0.71, "highest_filled_level_eV": -7.15, "orbital_gap_eV": 6.11, "zero_point_energy_kJ_per_mol": 105.9, "entropy_at_298_K_J_per_mol_K": 297, "strongest_harmonic_infrared_bands_[cm⁻¹,km/mol]": [[505, 82], [1168, 125], [1187, 250], [2997, 123], [3059, 96]], "atoms_Å": "Ga 0.000 0.000 0.000; C 1.292 -0.235 -2.811; O 0.665 -0.470 -1.590; H 1.567 0.819 -2.936; H 2.206 -0.832 -2.896; H 0.634 -0.511 -3.642"}}], "notes_on_the_results": {"remarks": ["The dimer is bridged by 2 OMe."]}, "run_times": ["search over shapes, conformers and spins, with the learned potential OrbMol-v2, 2 runs (6 to 12 atoms): 35 to 90 s each on 4 vCPUs (AMD EPYC).", "PBE0-D3(BJ) relaxations and vibrations, in the DFT code (12 atoms): 138 s on 8 vCPUs (AMD EPYC).", "single points in four functionals, with PBE0's charges and bond orders, in the DFT code (12 atoms): 82 s on 8 vCPUs (AMD EPYC).", "PBE0-D3(BJ) relaxations and vibrations, in the DFT code (6 atoms): 165 s on 4 vCPUs (AMD EPYC).", "single points in four functionals, with PBE0's charges and bond orders, in the DFT code (6 atoms): 33 s on 4 vCPUs (AMD EPYC).", "CCSD(T) in a triple-zeta basis, and MP2 in a quadruple-zeta one, in the DFT code (12 atoms): 101 s on 16 vCPUs (AMD EPYC).", "CCSD(T) in a triple-zeta basis, and MP2 in a quadruple-zeta one, in the DFT code (6 atoms): 14 s on 8 vCPUs (AMD EPYC)."]}